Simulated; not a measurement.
{"formula": "HoRe2", "space_group": "P6_3/mmc", "property": "orbital make-up of the electronic states", "method": {"name": "r²SCAN, with Löwdin's projections of the states", "program": "our DFT code", "known_error": "In our tests on 61 crystals, our DFT code and VASP agreed within 0.05 eV on a centre and 1 point on a share nine times in ten, but another choice of orbitals often changes a share by 10 to 60% of itself, and typically moves a centre by 0.1 eV, or by 0.3 for an early metal's d and 0.7 for a metal's p."}, "notes": ["Our DFT code projects the states on free atoms' orbitals, made orthogonal by Löwdin's method, and our own script averages over energy, so counts and shares are approximate.", "A shell's centre is the mean energy of the middle 80% of its filled states, over all its element's atoms, and its marks are the means around their 10% and 90% points. Its count includes its share of the bonds, so a formally empty shell has one too.", "Energies are from the Fermi level, and states are counted down to −12 eV, or −17 for Ho 5d. A shell may have gaps between its marks, so its centre is a mean and needn't be a level. Weight in a distant band can pull a mark far out, and the centre too.", "Densities of states are of both spins, and are converged to about 5%, except beside narrow peaks and in dips. Those at the Fermi level are averaged over about 0.1 eV, so beside a steep edge they take in its tail.", "The rest of the states lies in shells that aren't named, such as most elements' outer s, or in no orbital, as between the atoms. Most metals' empty p shells aren't projected on, so their neighbours' counts and shares take in part of that weight.", "The d shell of Ho is wide enough to take in part of the neighbours' states, so its weight in the filled states and at the Fermi level can be too high.", "These states are calculated without spin–orbit coupling, which would split Re 5d.", "The remaining notes are on the crystal's structure and ground state.", "Ho is calculated as trivalent, with its 4f electrons held in the core, so their moment and levels are left out. Its PAW file is pslibrary's, regenerated with an added f projector that was set by agreement with VASP.", "The ground state's values with spin–orbit coupling are our DFT code's without it, plus the changes that VASP finds in r²SCAN, since our DFT code can't add it with our PAW files that hold 4f electrons in the core."], "structure": {"cell": {"a": 5.382, "c": 8.773}, "sites": [["Ho", "4f", "1/3", "2/3", 0.0617], ["Re", "2a", 0, 0, 0], ["Re", "6h", 0.8291, 0.6582, 0.25]], "relaxed_in": "r²SCAN", "starting_structure": "a calculated one from the Materials Project"}, "values": {"filled_shells": {"Ho 5d": {"electrons_per_atom": 2.2, "centre_eV": -2.38, "lower_mark_eV": -5.0, "upper_mark_eV": -0.6}, "Re 5d": {"electrons_per_atom": 5.9, "centre_eV": -2.79, "lower_mark_eV": -4.8, "upper_mark_eV": -0.9}}, "states_at_the_fermi_level_per_eV_per_atom": 0.71, "mean_states_per_eV_per_atom_in_ranges_from_the_fermi_level": {"−1.5 to 0 eV": 0.81, "−0.3 to 0 eV": 0.48, "0 to 0.3 eV": 0.84, "0 to 1.5 eV": 0.85}, "shares_at_the_fermi_level_percent": {"Re 5d": 72, "Ho 5d": 17, "the rest": 11}, "states_at_the_fermi_level_per_eV_per_atom_of_its_element": {"Ho 5d": 0.36, "Re 5d": 0.76}}, "ground_state": {"method": "r²SCAN", "program": "our DFT code", "energy_above_hull_meV_per_atom": 0, "magnetic_order_without_4f_moments": "none"}, "notes_on_the_results": {"notes": ["Within 1.5 eV of the Fermi level the density of states, per eV and atom and averaged over about 0.1 eV, is highest (1.09) at the lower end of that range. Within 1.5 eV of the Fermi level it is lowest (0.41) at −0.25 eV."]}, "run_times": {"this_property": ["Our DFT code, r²SCAN single point with density of states (12 atoms, 256 k-points, 1,568-point k-mesh for the density of states): 16 s on 16 vCPUs (AMD EPYC)."]}}